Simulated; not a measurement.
{"formula": "HgPuI3", "space_group": "P-1", "property": "Bader charges", "method": {"name": "r²SCAN+rVV10, with Bader's analysis of the density", "program": "our DFT code", "known_error": "In our tests on over 100 crystals, our DFT code's and VASP's mean charges of an element differed by 0.01 e in the median, and by about 0.3 e at most, in perchlorates, where our DFT code's match a calculation with all the electrons."}, "notes": ["A Bader charge is not an oxidation state: in a salt it's usually smaller, and in an alloy it also counts how the atoms share the space.", "Our own script averages the atoms' charges, and gives any maximum of the density on a bond between two like atoms of a non-metal or metalloid to those atoms.", "The values leave out spin–orbit coupling.", "The remaining notes are on the crystal's structure and ground state.", "The crystal's structure is within 0.1 Å of space group C2/m.", "A partly filled 5f shell has several states in r²SCAN, and a calculation can end in one that is up to 0.1 eV per atom above the lowest, with another gap and another ranking of the magnetic orders. An order of the 5f electrons can distort a crystal far more here than it really does: in our tests it strained a cubic one by 3.5%.", "r²SCAN puts the filled 5f levels of plutonium too high and the empty ones too low, so the real gap may be much wider than r²SCAN's, as it was by 1.5 to 2 eV in our tests of three dioxides.", "r²SCAN+rVV10 can choose the wrong magnetic order, or give one to a crystal that really has none."], "caution": "The crystal's structure or ground state is in some doubt; see the notes after the results.", "values": {"mean_charges_e": {"Hg": -0.01, "Pu": 1.75, "I": -0.58}, "mean_basin_volumes_Å3": {"Hg": 42.7, "Pu": 22.7, "I": 50.1}}, "structure": {"cell": {"a": 7.656, "b": 7.689, "c": 9.482, "alpha": 98.02, "beta": 98.14, "gamma": 119.16}, "sites": [["Hg", "2i", 0.2068, 0.2053, 0.4988], ["Pu", "2i", 0.3316, 0.6685, 0.0003], ["I", "2i", 0.0664, 0.7145, 0.2041], ["I", "2i", 0.286, 0.933, 0.7961], ["I", "2i", 0.3795, 0.3796, 0.1761]], "relaxed_in": "r²SCAN+rVV10", "starting_structure": "a calculated one from the Alexandria database"}, "ground_state": {"method": "r²SCAN+rVV10", "program": "our DFT code", "energy_above_hull_meV_per_atom": 109, "magnetic_order": "antiferromagnetic", "kind_of_order_is_decided_in_this_method": false}, "notes_on_the_results": {"notes": ["The basins leave out 8% of the cell, where the density is under 0.001 electrons per bohr³.", "The remaining notes are on the crystal's structure and ground state.", "The crystal's relaxation began in space group R-3 with 10 atoms in the primitive cell, and didn't keep that symmetry.", "The ground state's moments on plutonium are the spins alone, without the orbital moments that spin–orbit coupling brings. The real moments on plutonium, and their order, may be quite different, or they may vanish.", "The magnetic order is undecided, since the lowest states are too close to rank with confidence.", "The ground state's band edges weren't searched for again with spin–orbit coupling, so its gap with that may be too wide."]}, "run_times": {"this_property": ["Our DFT code, r²SCAN+rVV10 single point with Bader charges (20 atoms, 60 k-points, spin-polarised): 14 min on 32 vCPUs (Intel Xeon)."]}}